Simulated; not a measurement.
{"formula": "ZnBe2Te3", "space_group": "Cc", "property": "second-order optical susceptibility", "method": {"name": "r²SCAN perturbation theory to third order, for the electrons at low frequency with the ions held", "program": "The DFT code, with our own scripts for the figures over directions", "known_error": "In our tests on 17 crystals with gaps over 1.5 eV in r²SCAN, a main entry was typically 15% from the one measured with infrared light and at worst 3 times it, in NaNO₂, and small entries were far rougher."}, "notes": ["The response has local fields but no excitons, and keeps r²SCAN's own gap, which is about 2.4 eV on its k-mesh, though a mesh can miss the band edges.", "d is half of χ⁽²⁾, in Voigt's notation with x along a, y along b and z normal to both. Symmetry, and Kleinman's at low frequency, gives the entries that aren't listed, and all change sign in the inverted crystal.", "A powder's d is Kurtz and Perry's root mean square over orientations, which ignores phase matching. The largest d is a size, without its sign.", "Miller's ratio is the powder's d over the cube of the mean linear susceptibility.", "The values leave out spin–orbit coupling.", "The remaining notes are on the crystal's structure and ground state.", "The gap in r²SCAN is typically 20 to 30% too narrow, by our tests.", "With spin–orbit coupling a gap in r²SCAN is usually too narrow, so it needn't be nearer the real one than the gap without."], "structure": {"cell": {"a": 7.108, "b": 12.336, "c": 7.1, "beta": 109.23}, "sites": [["Zn", "4a", 0, 0.0858, 0], ["Be", "4a", 0.0001, 0.4168, 0.0009], ["Be", "4a", 0.0013, 0.2538, 0.5014], ["Te", "4a", 0.1082, 0.4181, 0.3688], ["Te", "4a", 0.1328, 0.26, 0.8704], ["Te", "4a", 0.1368, 0.0931, 0.39]], "relaxed_in": "r²SCAN", "starting_structure": "a calculated one from the Alexandria database"}, "values": {"powder_d_pm_per_V": 16.6, "largest_d_with_pump_and_harmonic_polarised_alike_pm_per_V": 23.1, "light_polarised_for_that_d": "at θ = 71° from z and φ = 0° from x", "d_pm_per_V": {"d33": 23.0, "d11": -16.7, "d12": 15.9, "d31": -11.3, "d32": -11.1, "d13": 0.33}, "refractive_indices_for_light_polarised": {"at θ = 37° from z and φ = 180° from x": 2.676, "along b": 2.689, "at θ = 53° from z and φ = 0° from x": 2.695}, "miller_ratio_pm_per_V": 0.069}, "ground_state": {"method": "r²SCAN", "program": "dft", "energy_above_hull_meV_per_atom": 10, "magnetic_order": "none"}, "run_times": {"this_property": ["r²SCAN DFPT Raman tensors and χ⁽²⁾ with their ground state (12 atoms, 4×4×4 k-mesh, 7×7×7 k-mesh for the density and further k-points of its own for the field's response): 8.9 min on 16 vCPUs (AMD EPYC)."]}}